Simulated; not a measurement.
{"formula": "Co2Mn3O8", "space_group": "Pmn2_1", "property": "band gap", "method": {"name": "HSE06, without phonons or spin–orbit coupling", "program": "dft", "known_error": "In our tests on 44 magnetic insulators of 3d metals, HSE06 missed the measured gap, mostly an edge of absorption, by 0.7 eV on average, and was usually too wide."}, "notes": ["The least direct gap is taken within one spin.", "HSE06's band edges were sought on its k-mesh, at points where the ground state's bands lie at or near their edges, and where its own levels pointed to a narrower gap. So a place that symmetry doesn't fix is usually taken from those bands, and is only rough.", "Coordinates of k are in the reciprocal axes of the conventional cell.", "The remaining notes are on the crystal's structure and ground state.", "r²SCAN+U can choose the wrong magnetic order, or give one to a crystal that really has none."], "structure": {"cell": {"a": 5.745, "b": 4.915, "c": 9.324}, "sites": [["Co", "2a", 0, 0.1712, 0], ["Co", "2a", 0, 0.173, 0.3958], ["Mn", "2a", 0, 0.8235, 0.6826], ["Mn", "4b", 0.2405, 0.6667, 0.1846], ["O", "2a", 0, 0.1582, 0.7901], ["O", "2a", 0, 0.493, 0.5771], ["O", "2a", 0, 0.5411, 0.0706], ["O", "2a", 0, 0.8099, 0.2929], ["O", "4b", 0.2216, 0.016, 0.5657], ["O", "4b", 0.237, 0.655, 0.7881]], "relaxed_in": "r²SCAN+U (U = 2.3 eV on Co and 1.7 eV on Mn)", "starting_structure": "a measured one from the Crystallography Open Database"}, "values": {"band_gap_eV": 2.37, "gap_type": "indirect", "valence_top_at": "zone-boundary point k = (0.5, 0.5, 0.5)", "conduction_bottom_at": "zone-boundary point k = (0.5, 0.5, 0)", "least_direct_gap_eV": 2.43, "least_direct_gap_at": "near k = (0.46, 0.44, 0)", "sizes_of_the_largest_moments_within_atomic_spheres_μB": {"Mn": 2.6, "Co": 2.59}}, "ground_state": {"method": "r²SCAN+U", "program": "dft", "energy_above_hull_meV_per_atom": 0, "band_gap_eV": 1.53, "magnetic_order": "ferrimagnetic"}, "notes_on_the_results": {"notes": ["Both edges belong to the majority spin."]}, "run_times": {"this_property": ["HSE06 single point with band energies (26 atoms, 32 k-points, bands at 2 k-points, spin-polarised): 6.8 min on 16 vCPUs (Intel Xeon)."]}}